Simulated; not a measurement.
{"series": "Co(cyclo[C(CHCH3)CHCHCHCH])(EtCp)* (EtCp is ethylcyclopentadienyl, C7H9), on the clean faces of conductors", "what_changes": "the face", "about": "These values are gathered from the members' own records, and the series may have further members that aren't given here. A pair of members is compared in the methods that have both. The methods disagree on it if two put it in opposite orders, each by more than any stated margin, and it's otherwise too close to tell if one is within that margin. Signs are counted likewise. A percentage is null where the mean size is within the margin. Agreement between methods doesn't show that they're right.", "quantities": [{"quantity": "the energy of Co(solid) + 14 CH4(g) → Co(cyclo[C(CHCH3)CHCHCHCH])(EtCp)* + 19.5 H2(g), in eV", "methods_and_checks": ["Plane-wave PAW DFT. rev-vdW-DF2 made the structures and vibrations, from starts that learned potentials proposed, and r²SCAN+rVV10, optB88-vdW and RPBE are single points on those structures. optB88-vdW is close kin to rev-vdW-DF2, so their agreement shows little, and RPBE has no dispersion, so it binds large fragments too weakly. A star marks what is adsorbed. Each fragment is alone in its cell on a clean face, where a film that grows is crowded and rough. Energies are electronic, with no zero-point energy unless they say so. Against 9 binding energies of H, O and small molecules on Ru, Rh and Ir, derived from measurements, the mean absolute error was 0.33 eV (29% of the mean size) in rev-vdW-DF2, 0.49 (43%) in r²SCAN+rVV10, 0.33 (29%) in optB88-vdW and 0.29 (25%) in RPBE. In rev-vdW-DF2, all of them were too strong. RPBE's error is mostly that of NH₃ and two alkanes, which it binds too weakly or not at all. In rev-vdW-DF2, 7 differences between them of over 0.2 eV (0.61 on average) were 25% off, and 100% had the right sign. So rev-vdW-DF2 missed our pass mark (0.2 eV and 25%, with differences under 50% off and 85% right in sign). Trends between faces are barely tested. No measured case had a halogen, a precursor or a large ligand, or was on Mo or a compound. In all 26 whole reactions that were checked against tabulated enthalpies (of metal halides, carbonyls and RuO₄), all four methods put the way from the gaseous precursor to the film too far uphill, by a mean 1.6 to 1.9 eV a molecule (47% to 57% of the mean size). Their spread doesn't show this error, and how it's shared among the steps is unknown."], "members": [{"member": "Co(0001)", "note": "It changes the cell's moment by -2.6 μB in rev-vdW-DF2, but by +1.8 in r²SCAN+rVV10, so their magnetic states may differ. It has a ring that lies on the slab, and holds its Co by only one carbon, so it's well on the way to splitting.", "rev-vdW-DF2": 12.3, "r²SCAN+rVV10": 14.26, "optB88-vdW": 12.49, "RPBE": 18.01}, {"member": "CoAl(110)", "rev-vdW-DF2": 12.75, "r²SCAN+rVV10": 14.42, "optB88-vdW": 13.03, "RPBE": 17.64}, {"member": "CoSi₂(110)", "rev-vdW-DF2": 13.15, "r²SCAN+rVV10": 14.82, "optB88-vdW": 13.09, "RPBE": 17.69}, {"member": "CoSi₂(111)", "rev-vdW-DF2": 13.05, "r²SCAN+rVV10": 14.72, "optB88-vdW": 12.95, "RPBE": 16.56}], "agreement": {"margin": 0.05, "all methods but RPBE": {"on_each_member's_sign": {"agree": 4, "disagree": 0}, "on_each_pair's_order": {"agree": 5, "disagree": 1}}, "all methods": {"on_each_member's_sign": {"agree": 4, "disagree": 0}, "on_each_pair's_order": {"agree": 1, "disagree": 4, "too_close_to_tell": 1}}, "r²SCAN+rVV10 against rev-vdW-DF2": {"on_each_member's_sign": {"agree": 4, "disagree": 0}, "on_each_pair's_order": {"agree": 6, "disagree": 0}, "mean_difference": 1.74, "mean_absolute_difference_as_percent_of_the_mean_size": 13.6, "mean_absolute_difference_in_changes_between_members_as_percent_of_their_mean_size": 30.5}, "optB88-vdW against rev-vdW-DF2": {"on_each_member's_sign": {"agree": 4, "disagree": 0}, "on_each_pair's_order": {"agree": 5, "disagree": 1}, "mean_difference": 0.0775, "mean_absolute_difference_as_percent_of_the_mean_size": 1.2, "mean_absolute_difference_in_changes_between_members_as_percent_of_their_mean_size": 48.8}, "RPBE against rev-vdW-DF2": {"on_each_member's_sign": {"agree": 4, "disagree": 0}, "on_each_pair's_order": {"agree": 1, "disagree": 4, "too_close_to_tell": 1}, "mean_difference": 4.66, "mean_absolute_difference_as_percent_of_the_mean_size": 36.4, "mean_absolute_difference_in_changes_between_members_as_percent_of_their_mean_size": 243.9}}}]}